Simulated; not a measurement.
{"formula": "LuH2", "space_group": "Fm-3m", "property": "sound speeds, the Debye temperature, and rough estimates of the thermal conductivity", "method": {"name": "Christoffel's equation for sound, starting from the crystal as relaxed in revPBE+D3", "program": "dft", "run_in": "revPBE+D3", "by_quantity": ["Debye temperature, longitudinal speed of sound, transverse speed of sound: revPBE+D3, from the elastic constants"], "in_general": "The elastic constants, from strained cells in the ground state's own method, give the speeds and the Debye temperature. Cahill's model gives the conductivity of a glass, and Slack's formula a rough one for the crystal, with no scattering calculated and the anharmonicity guessed from Poisson's ratio. In our test on 51 measured crystals, with r²SCAN's elastic constants, Slack's was typically off by a factor of 2.6, either way. The ground state's own program gives the stresses. Our own scripts fit the elastic constants to them, and apply the published formulas."}, "structure": {"cell": {"a": 4.945}, "sites": [["Lu", "4a", 0, 0, 0], ["H", "8c", 0.25, 0.25, 0.25]], "relaxed_in": "revPBE+D3", "starting_structure": "a measured one from the Crystallography Open Database"}, "values": {"longitudinal_sound_speed_of_a_polycrystal_in_km/s": 4.31, "shear_sound_speed_of_a_polycrystal_in_km/s": 2.54, "Debye_mean_of_the_sound_speeds_in_km/s": 2.79, "highest_sound_speed_in_any_direction_in_km/s": 4.62, "lowest_sound_speed_in_any_direction_in_km/s": 2.06, "acoustic_impedance_of_a_polycrystal_in_MRayl": 41.9, "Debye_temperature_from_the_elastic_constants_in_K": 384, "least_lattice_thermal_conductivity_at_300_K_by_Cahill's_model_in_W/(m_K)": 1.01, "lattice_thermal_conductivity_at_300_K_by_Slack's_formula_in_W/(m_K)": null}, "notes_on_the_results": {"notes": ["Sound, from the elastic constants by the DFT code's revPBE+D3: in a polycrystal 4.31 km/s lengthwise and 2.54 in shear, from a bulk modulus of 96.6 GPa, a shear modulus of 62.8 GPa and a density of 9.72 g/cm³. Its acoustic impedance is 41.9 MRayl.", "The three waves' speeds in km/s are 3.95, 2.92 and 2.92 along a. Over all directions they range from 2.06 to 4.62.", "Debye temperature: 384 K, from a mean speed of 2.79 km/s, which is over the single crystal's directions and weights the slowest waves most.", "Cahill's model gives 1.01 W/(m K) at 300 K for the conductivity that its lattice would have as a glass, which is roughly the least that it could have.", "In revPBE+D3 it is a metal, whose electrons carry and scatter heat, so Slack's estimate is left out."]}, "run_times": {"this_calculation": ["revPBE+D3 relaxation in a fixed cell for the elastic constants, 2 runs (3 atoms, 21×21×21 k-mesh, 3 steps): 17 to 21 s each on 16 vCPUs (Intel Xeon)."]}}